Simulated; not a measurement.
{"formula": "Tl", "space_group": "P6_3/mmc", "property": "the elastic constants, and the bulk, shear and Young's moduli", "method": {"name": "small strains, starting from the crystal as relaxed in rev-vdW-DF2", "program": "VASP 6.6.1", "run_in": "rev-vdW-DF2", "as_run": ["VASP strained the relaxed crystal, in rev-vdW-DF2."], "in_general": "The cell is strained slightly along each independent direction, its atoms are relaxed, and the elastic constants are read from the stresses, in the ground state's own method and magnetic order. The moduli are Hill's means for a dense polycrystal at 0 K. They say how a perfect crystal gives at first, and nothing of when it yields or breaks. Our DFT code, VASP or ABINIT gives the forces and stresses, and our own scripts fit the constants to them. Outside our DFT code they also relax the atoms, and they correct VASP's stress for its cutoff."}, "notes": ["VASP strained the relaxed crystal, in rev-vdW-DF2."], "structure": {"cell": {"a": 3.529, "c": 5.575}, "sites": [["Tl", "2c", "1/3", "2/3", 0.25]], "relaxed_in": "rev-vdW-DF2", "starting_structure": "a measured one from the Crystallography Open Database"}, "values": {"bulk_modulus_in_GPa": 31, "shear_modulus_in_GPa": 7, "Young's_modulus_in_GPa": 19}, "notes_on_the_results": {"notes": ["Elastic constants in GPa (atoms relaxed under strains of about 2%, x along a and y in the plane of a and b): C₁₁ = 37.2, C₁₂ = 29.2, C₁₃ = 24.4, C₃₃ = 52.6, C₄₄ = 7.9.", "A polycrystal, by Hill's mean: bulk modulus 31.3 GPa, shear modulus 6.6 GPa, Young's modulus 18.6 GPa, Poisson's ratio 0.40."]}, "run_times": {"this_calculation": ["The learned potential PET-OMat, finite-difference Hessian to precondition DFT's relaxation, 4 runs (2 atoms): 1 to 13 s each on 4 vCPUs (AMD EPYC), summing to 26 s.", "VASP, rev-vdW-DF2 relaxation in a fixed cell for the elastic constants, 4 runs (2 atoms, 7,935 k-points): from 69 s (1 step) to 9.7 min (3 steps) on 16 vCPUs (AMD EPYC), summing to 21 min.", "Together these used 5.6 vCPU-hours."]}}